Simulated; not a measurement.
{"formula": "Cs2NaVO4", "space_group": "P2_1/m", "property": "lattice thermal conductivity", "of": {"temperature_K": 600}, "method": {"name": "the phonons' Boltzmann equation with three-phonon, four-phonon and isotope scattering, and wave-like tunnelling between branches, on forces from r²SCAN", "program": "The DFT code, phono3py 4.13 and FourPhonon 1.3, with our own scripts for the force constants", "known_error": "In our tests near 300 K, some in PBEsol, crystals that were too anharmonic for this method or had imaginary modes came out at 0.3 to 4 times the measured value."}, "notes": ["An element's sites are numbered in the order in which the structure lists them.", "Wavevectors q are in the reciprocal axes of the conventional cell.", "The remaining notes are on the crystal's structure and ground state.", "In a chromate or an alkali metal's vanadate, the gap in r²SCAN can be too wide, as four were by 15 to 23% in our tests."], "caution": "Some of these results are doubtful; see the notes after them.", "values": {"conductivity_W_per_m_K": null}, "structure": {"cell": {"a": 6.054, "b": 6.164, "c": 8.32, "beta": 92.99}, "sites": [["Cs", "2e", 0.1545, 0.25, 0.1829], ["Cs", "2e", 0.6996, 0.25, 0.4883], ["Na", "2e", 0.6291, 0.25, 0.9743], ["V", "2e", 0.2063, 0.25, 0.7594], ["O", "2e", 0.1987, 0.25, 0.5538], ["O", "2e", 0.9403, 0.25, 0.8229], ["O", "4f", 0.3462, 0.0251, 0.8328]], "relaxed_in": "r²SCAN", "starting_structure": "a measured one from the Crystallography Open Database"}, "ground_state": {"method": "r²SCAN", "program": "dft", "energy_above_hull_meV_per_atom": 0, "magnetic_order": "none"}, "notes_on_the_results": {"notes": ["The conductivity isn't settled, since at 600 K the calculated widths of its phonons are on average 14.7% of their frequencies, and we trust this perturbation theory only up to 8%. Without four-phonon scattering, whose calculated rates are unsure once they are so high, the mean width would be 6.6%. The fitted force constants give no imaginary phonon.", "The solution itself came to 0.59 W/(m K), as a mean over directions. That and the figures below may be far off, and count as no values. In our tests, crystals that were too anharmonic mostly came out at 0.4 to 0.9 times their measured conductivities, but CuI at 4 times. The force constants were fitted to the forces in 86 randomly displaced supercells, with Born charges found by perturbation theory with r²SCAN.", "By direction, the solution came to 0.59 W/(m K) along a, 0.62 along b and 0.55 along c.", "The heat capacity is 2.00 MJ/(m³ K). In displacements as large as classical thermal motion's, the cubic forces are 24% of the harmonic ones. The strongest bonds set that figure, which says little of a loosely held atom. Over all the modes, most of which carry little heat, the phonons' widths are on average 14.7% of their frequencies, and would be 6.6% without four-phonon scattering. Four-phonon collisions make 33% of the scattering of those that carry the heat.", "Half of the heat is carried by phonons below 30 cm⁻¹, and nine tenths below 136, in a spectrum that reaches 876 and whose widest gap runs from 396 to 785. Half is carried by free paths of over 6.8 nm, in modes that hold 0.53% of the heat capacity. Half is carried by phonons that are faster than 1.9 km/s, and half by those that live longer than 2.9 ps. These medians follow whichever modes still carry the heat, so more scattering can raise them.", "By frequency, in steps of 50 cm⁻¹ from zero, the shares of the heat are 72, 15, 3, 1, 2, 0, 1 and 3%, with 3% above 400. By branch, counted from the lowest at each wavevector, the first 6 carry 22, 26, 21, 3, 2 and 1%, and the other 42 together 24%.", "These are the 8 modes with the largest shares of the heat on this mesh of 567 wavevectors, each with its number of equivalent wavevectors, its frequency, speed and lifetime, and their joint share: branch 3 at q = (1/9, 0, 0), ×2, 22 cm⁻¹, 3.5 km/s, 8.7 ps, 3.1%; branch 2 at q = (1/9, 0, 0), ×2, 13 cm⁻¹, 2.2 km/s, 17 ps, 2.6%; branch 3 at q = (0, 1/9, 0), ×2, 24 cm⁻¹, 3.7 km/s, 6.1 ps, 2.5%; branch 1 at q = (0, 0, 1/7), ×2, 11 cm⁻¹, 1.9 km/s, 24 ps, 2.3%; branch 3 at q = (1/9, 1/9, 0), ×4, 27 cm⁻¹, 3.0 km/s, 5.0 ps, 2.3%; branch 3 at q = (0, 1/9, 1/7), ×4, 30 cm⁻¹, 3.4 km/s, 4.0 ps, 2.3%; branch 3 at q = (0, 0, 1/7), ×2, 22 cm⁻¹, 3.7 km/s, 5.9 ps, 2.2%; branch 2 at q = (0, 0, 1/7), ×2, 12 cm⁻¹, 2.1 km/s, 16 ps, 2.1%. The modes nearest Γ also stand for the longer waves that the mesh misses, so their shares, and those of the lowest frequencies, depend on the mesh. The four-phonon rates are sampled at random, so the lifetime and share of a mode that is scattered mostly that way can be far off.", "It would be 43% higher without four-phonon scattering, the same with one isotope of each element, and the same by relaxation times. Tunnelling between modes gives 49% of it, or 0.29 W/(m K), which is left out of the shares of the heat above. Our own correction for the longest sound waves, which phono3py's mesh samples poorly, gives 8% of the conductivity. In grains of 100 nm, whose walls scatter every phonon, it is 0.56 W/(m K), or 95% as much. That includes 0.29 W/(m K) of tunnelling, which was calculated again with the walls' scattering added to the modes' widths. Of the heat in those grains, tunnelling aside, half is carried below 32 cm⁻¹ and nine tenths below 162, and the lowest three branches carry 66%. With tunnelling, the conductivity within such a grain is 0.55 W/(m K) along a, 0.60 along b and 0.52 along c. Tunnelling isn't calculated again for the mean values without four-phonon scattering and with one isotope of each element, but is held at 0.29 W/(m K).", "By the fitted force constants, the lowest optical mode at Γ is 41 cm⁻¹, moving the atoms mostly along a, with 85% of its kinetic energy on Cs (74% on Cs1 and 11% on Cs2); and the lowest mode of the waves that double the cell, at q = (0, 1/2, 0), is 30 cm⁻¹, moving the atoms mostly along a, with 75% of its kinetic energy on Cs (56% on Cs1 and 19% on Cs2) and 13% on O. Under 40 cm⁻¹ the fit can be off by tens of cm⁻¹, and can hide a weak instability. A mode can be low because its atoms are heavy, so these shares needn't show which atom is held most loosely.", "At 600 K its phonons are strongly damped. Heat then also shifts their frequencies, which is left out, and can change the value by a third or more.", "A separate calculation of its harmonic spectrum, by frozen waves, found no imaginary mode at its own wavevectors."]}, "run_times": {"this_property": ["Drawing of randomly displaced supercells: 2 s on 4 vCPUs (AMD EPYC).", "r²SCAN single point, 68 runs: from 6 s (80 atoms, 2 k-points) to 23 s (80 atoms, 2×2×2 k-mesh) on 16 vCPUs (AMD EPYC), summing to 14 min.", "r²SCAN single point, 22 runs: from 16 s (48 atoms, 4 k-points) to 23 s (64 atoms, 2 k-points) on 4 vCPUs (AMD EPYC), summing to 7.0 min.", "r²SCAN DFPT permittivity and Born charges with their ground state (16 atoms, 36 k-points, further k-points of its own for the field's response): 17 s on 16 vCPUs (AMD EPYC).", "phono3py and FourPhonon, phonon Boltzmann transport with three-phonon scattering and randomly sampled four-phonon processes, after a fit of force constants to given forces (16 atoms, 567 three-phonon q-points): 6.8 min on 16 vCPUs (AMD EPYC).", "Together these used 6.1 vCPU-hours."]}}